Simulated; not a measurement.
{"fragment": "SiBrN(CH3)2", "formula": "SiC2H6NBr", "face": "TiSi(210)", "about": "Part of a network of reactions for the thermal atomic layer deposition of TiSi on itself. The slab was cut from the crystal at rev-vdW-DF2's lattice (a = 6.520, b = 3.632, c = 4.994 Å), and is 8.2 Å thick, with its lowest 56% of atoms held and Si outermost. In rev-vdW-DF2 it had the lowest surface energy of 38 endings of 9 low-index faces that aren't polar, each in its smallest cell, at chemical potentials midway between those of the film's equilibria with its two neighbouring solids. In rev-vdW-DF2's tests of this slab with Cl, CO and an adatom, a finer k-mesh than the energies' moved an energy of adsorption by up to 0.005 eV (0.3%), a wider cell (where the site was the same) by 0.006 eV (0.4%), and more held layers by 0.03 eV (1.6%), where the percentages are of those energies' mean size.", "method": "Plane-wave PAW DFT. rev-vdW-DF2 made the structures and vibrations, from starts that learned potentials proposed, and r²SCAN+rVV10, optB88-vdW and RPBE are single points on those structures. optB88-vdW is close kin to rev-vdW-DF2, so their agreement shows little, and RPBE has no dispersion, so it binds large fragments too weakly. A star marks what is adsorbed. Each fragment is alone in its cell on a clean face, where a film that grows is crowded and rough. Energies are electronic, with no zero-point energy unless they say so. The slab is Ti32Si32, with its lowest 36 atoms held, in a cell of 0.97 nm² by 25 Å, with a dipole correction. Its k-mesh is 2×2 shifted for structures and 3×3 shifted for energies, which are extrapolated from a Gaussian smearing of 0.2 eV. Each energy had a search for lower electronic states. rev-vdW-DF2's also tested for a magnet, and the other methods have spin only where it found one. Free molecules and solids were relaxed in rev-vdW-DF2 too, in cells and meshes of their own, and each method has one cutoff for them and the slab. Atoms count as bonded within 1.22 times the sum of their covalent radii plus 0.1 Å, and hollows of different stacking aren't told apart. Wavenumbers are with the slab held still, so by the reduced mass the stretch of a bond to one of its atoms is too low, by up to about half where that atom is much the lighter.", "search": "The learned potential PET-MAD relaxed 112 starts, which were made by docking it at random sites. It then tried 96 changes to the lowest. Another learned potential relaxed 144 more starts. DFT relaxed 5 of the proposed structures.", "known_errors": ["Against 9 binding energies of H, O and small molecules on Ru, Rh and Ir, derived from measurements, the mean absolute error was 0.33 eV (29% of the mean size) in rev-vdW-DF2, 0.49 (43%) in r²SCAN+rVV10, 0.33 (29%) in optB88-vdW and 0.29 (25%) in RPBE. In rev-vdW-DF2, all of them were too strong. RPBE's error is mostly that of NH₃ and two alkanes, which it binds too weakly or not at all. In rev-vdW-DF2, 7 differences between them of over 0.2 eV (0.61 on average) were 25% off, and 100% had the right sign. So rev-vdW-DF2 missed our pass mark (0.2 eV and 25%, with differences under 50% off and 85% right in sign). Trends between faces are barely tested. No measured case had a halogen, a precursor or a large ligand, or was on Mo or a compound.", "A random 75 early fragments were searched again, about three times as hard and from another seed. In rev-vdW-DF2 that found a state over 0.1 eV lower (3% of a mean formation energy) in 6 of them, by at most 0.8 eV. The larger ones among them had had about 50 to 65 starts on PET-MAD, where later ones have 112."], "first_starts_that_became_something_else_on_PET-MAD": {"SiN(CH3)2* + Br*": 21}, "formation_energy_eV": {"reaction": "2 CH4(g) + NH3(g) + SiH4(g) + HBr(g) → SiBrN(CH3)2* + 5 H2(g)", "rev-vdW-DF2": -0.82, "r²SCAN+rVV10": -0.48, "optB88-vdW": -0.84, "RPBE": 1.08, "range": "1.92 eV, 239% of their mean size (0.36 eV without RPBE)", "signs": "differ, but only by RPBE's"}, "in_rev-vdW-DF2": {"bonded": "N to 1 Ti; Si to 1 Si and 2 Ti; Br to 1 Ti", "bonds_to_the_slab_Å": {"N5–Ti(s)": [2.34], "Si10–Ti(s)": [2.42, 2.86], "Si10–Si(s)": [2.65], "Br11–Ti(s)": [2.77]}, "own_bonds_Å": {"C1–N5": 1.48, "N5–C6": 1.49, "N5–Si10": 1.83, "Si10–Br11": 2.48}, "bader_charge_e": -0.56, "bader_charges_e": {"C1": 0.3, "N5": -1.4, "C6": 0.28, "Si10": 0.78, "Br11": -0.6}, "work_function_eV": {"clean": 4.59, "with_it": 4.06}, "d_band_centre_of_the_bonded_atoms_when_clean_eV": 1.03, "largest_move_of_a_slab_atom_Å": 0.2, "wavenumbers_cm-1": "58 65 91 97 131 156 175 195 227 257 291 315 379 420 569 893 1004 1075 1089 1128 1203 1383 1410 1418 1425 1436 1447 2906 2908 2970 2979 3006 3014", "poses_and_their_eV_above_it_on_the_structures_mesh": [["N to 1 Ti; Si to 1 Si and 2 Ti; Br to 1 Ti", 0.0], ["N to 1 Ti; Si to 1 Si and 2 Ti", 0.04], ["N to 1 Ti; Si to 1 Si and 2 Ti", 0.06], ["N to 1 Ti; Si to 1 Si and 2 Ti; Br to 1 Ti", 0.19]], "structure_Å": "C1 0.00 0.00 2.61; H2 -0.26 -0.84 1.95; H3 0.34 -0.40 3.58; H4 -0.90 0.62 2.76; N5 1.06 0.83 1.99; C6 1.36 1.95 2.92; H7 0.51 2.65 2.93; H8 2.25 2.50 2.59; H9 1.52 1.57 3.94; Si10 2.58 0.01 1.34; Br11 2.59 -2.22 2.43; Ti(s) 0.73 1.54 -0.21; Si(s) 1.27 -0.86 -0.79; Ti(s) 3.63 0.31 -0.81; Ti(s) 3.00 -2.83 -0.25"}, "run_times": ["a search for a fragment's poses with the learned potential PET-MAD (75 atoms): 359 s on 16 vCPUs (Intel Xeon).", "relaxations with a learned potential, and not DFT (75 atoms): 27 s on one shared H100.", "rev-vdW-DF2 relaxation of a slab, 6 runs (64 to 75 atoms): 52 to 255 s each on 16 vCPUs (Intel Xeon).", "rev-vdW-DF2 single point on a slab, with a search for lower electronic states, 4 runs (64 to 75 atoms): 60 to 245 s each on 16 vCPUs (AMD EPYC, Intel Xeon).", "r²SCAN+rVV10 single point on a slab, with a search for lower electronic states, 2 runs (64 to 75 atoms): 259 to 346 s each on 16 vCPUs (Intel Xeon).", "optB88-vdW single point on a slab, with a search for lower electronic states, 2 runs (64 to 75 atoms): 51 to 72 s each on 16 vCPUs (Intel Xeon).", "RPBE single point on a slab, with a search for lower electronic states, 2 runs (64 to 75 atoms): 32 to 46 s each on 16 vCPUs (Intel Xeon).", "rev-vdW-DF2 force constants of an adsorbate by finite differences in the DFT code, 2 runs (75 atoms): 307 to 1,290 s each on 16 vCPUs (AMD EPYC, Intel Xeon)."]}